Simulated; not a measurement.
{"formula": "CuAlO2", "space_group": "P6_3/mmc", "property": "point defect", "of": {"defect": "Si on Al's site"}, "method": {"name": "r²SCAN supercell at one k-point, searched from several starting structures in PBEsol, corrected for its size, and set against HSE06's band edges", "program": "VASP 6.6.1, with our DFT code for the band edges and the permittivity, and pydefect 0.10.1 for the correction", "known_error": "Twenty donors' levels were 0.15 eV from measured ones on average, but the seven deeper than 0.1 eV were 0.4 off and the worst 1.4; formation energies were 0.5 eV off for Schottky and Frenkel pairs, nearly all in halides, and a like calculation of neutral oxygen vacancies was 0.8 eV off."}, "notes": ["Charges from +1 to −1 were calculated, in a supercell of 96 atoms whose images lie 9.9 Å apart. There, at one mean-value k-point, away from Γ, VASP relaxed eleven defect structures with PBEsol, and then, with r²SCAN, the best at each charge that the defect held. A relaxation stops, often at its first step in the second functional, once it is predicted to gain under 4 meV more in the first or 8 meV in the second, and that gain is counted. One that runs out of steps may have up to 50 meV left. The size correction (after Kumagai and Oba) uses a static permittivity of 6.7 to 10.2 by axis.", "O₂ is taken as no richer than at 1000 K and 1 bar, and all else is at 0 K.", "The remaining notes are on the crystal's structure and ground state.", "r²SCAN puts Cu's and Ag's filled d levels too high, so such a compound's gap is typically 0.8 to 1.5 eV too narrow, and can close."], "caution": "Some of these results are doubtful; see the notes after them.", "values": {"host_band_gap_eV": 3.49, "stable_charges": [1, 0], "transition_levels": [{"charges": "+1/0", "above_valence_band_eV": 3.37, "below_conduction_band_eV": 0.12, "kind": "shallow donor"}], "formation_energy_with_fermi_level_at_valence_band_top_eV": {"+1": 0.28, "0": 3.66, "-1": 7.42}, "formation_energy_with_fermi_level_in_mid_gap_eV": 2.03, "growth_for_these_energies": {"favours_the_defect": "most", "chemical_potentials_from_elements_at_0_K_eV": {"Si": -5.98, "Al": -6.07}, "in_equilibrium_with": ["elemental Cu", "solid SiO₂ from the Materials Project"]}}, "structure": {"cell": {"a": 2.845, "c": 11.295}, "sites": [["Cu", "2c", "1/3", "2/3", 0.25], ["Al", "2a", 0, 0, 0], ["O", "4f", "1/3", "2/3", 0.0853]], "relaxed_in": "r²SCAN", "starting_structure": "a measured one from the Crystallography Open Database"}, "ground_state": {"method": "r²SCAN", "program": "our DFT code", "energy_above_hull_meV_per_atom": 0, "magnetic_order": "none"}, "notes_on_the_results": {"notes": ["Aligned by the mean electrostatic potential, HSE06's valence-band top lies 0.86 eV below r²SCAN's, and its conduction-band bottom 0.35 eV above r²SCAN's, whose gap is 2.28 eV with the supercell's settings. Unless it is said below, a deep level stays put while those edges move, so its depth changes by that edge's shift.", "The level (+1/0) is shallow: no deeper state of its electron was found by a search that began in PBEsol, and a hydrogen-like model with a calculated band mass of 0.72 free-electron masses binds it by roughly 0.12 eV. No negative state was found to be stable in the gap (though the crossing (+1/−1) lies only 0.08 eV inside the conduction band).", "At a charge of +1, it has 6 O at 1.81 Å, where Al had 6 O at 1.90 Å.", "At a charge of −1 it or the atoms near it can rearrange, but the best such structure that was found misses being stable by 0.27 eV where it comes nearest: it has 3 O at 1.67 Å, where Al had 6 O at 1.90 Å (of which 3 O are now 2.97 Å away), and lies 1.3 Å off the site.", "Only the nearest neighbours are listed, so longer bonds may be left out. HSE06 often makes so wide a gap too narrow, by a few tenths of an eV or, in the widest, by over 2 eV, so levels may lie further from one edge or both than is given, and one just inside the true gap may be missed. The edges' error also passes into the formation energies of charged states, and of those with a shallow or localised carrier."]}, "run_times": {"this_property": ["Our DFT code, r²SCAN single point (8 atoms, 128 k-points): 3 s on 4 vCPUs (AMD EPYC 9R45).", "Our DFT code, HSE06 single point with band energies (8 atoms, 128 k-points, bands at 4 k-points): 19 s on 16 vCPUs (Intel Xeon).", "Our DFT code, r²SCAN single point with band energies (8 atoms, 300 k-points, bands at 4 k-points): 5 s on 4 vCPUs (Intel Xeon 6975P-C).", "Our DFT code, r²SCAN DFPT Γ-point phonons, permittivity and Born charges with their ground state (8 atoms, 300 k-points, further k-points of its own for the field's response): 28 s on 4 vCPUs (AMD EPYC 9R45).", "pydefect, finite-size charge corrections, 10 runs: 2 to 3 s each on 4 vCPUs, summing to 24 s.", "Its runs, timed or not, include those on the perfect crystal, and any on an element, but not those behind its hull of competing phases."]}}